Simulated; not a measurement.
{"formula": "Ti6IrSn", "space_group": "Pm-3", "property": "magnetic moments under pressure", "method": {"name": "r²SCAN, from cells of slightly less and more volume with the shape and atoms relaxed, at 0 K", "program": "dft", "known_error": "In our tests of r²SCAN on three strongly magnetic metals, the net moment's fall with pressure was within 12% of the measured one in two of them, but three times too small in YFe₂, and in 29 crystals whose d ln m/d ln V was 1 or more, another meta-GGA found no magnetic order in half, and typically differed by a factor of two in the rest."}, "notes": ["The values leave out spin–orbit coupling."], "caution": "The crystal's structure or ground state is in some doubt; see the notes after the results.", "structure": {"cell": {"a": 5.106}, "sites": [["Ti", "6f", 0.2367, 0, 0.5], ["Ir", "1a", 0, 0, 0], ["Sn", "1b", 0.5, 0.5, 0.5]], "relaxed_in": "r²SCAN", "starting_structure": "a calculated one from the Open Quantum Materials Database"}, "values": {"log_moment_slope_with_log_volume": 11.4, "hydrostatic_bulk_modulus_GPa": 141}, "ground_state": {"method": "r²SCAN", "program": "dft", "energy_above_hull_meV_per_atom": 36, "magnetic_order": "antiferromagnetic", "kind_of_order_is_decided_in_this_method": false}, "notes_on_the_results": {"notes": ["With 2% less and more volume (steps of 0.02 in ln V), and the shape and atoms relaxed, in the same magnetic order, the pressure changes by +2.95 and −2.70 GPa, which is a bulk modulus of 141 GPa.", "The integral of the spin density's size, which is 0.20 μB per atom, changes by −23.09% when squeezed and by +22.56% when stretched, so d ln m/d ln V is 11.41.", "The remaining notes are on the crystal's structure and ground state.", "The magnetic order is undecided, since the lowest states are too close to rank with confidence. DFT often gives a metal weak moments that the real one lacks, so this one's may not be real."]}, "run_times": {"this_property": ["r²SCAN relaxation in a fixed cell, 7 runs (16 atoms, 7×7×7 k-mesh, spin-polarised): from 75 s (3 steps) to 2.2 min (4 steps) on 16 vCPUs, summing to 12 min."]}}